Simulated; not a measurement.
{"step": "Si2Cl6* → 2 SiCl3*", "covered_by": "Ir*, 30 in the cell, or 19.1 a nm²", "face": "IrSi(011)", "about": "Part of a network of reactions for the thermal atomic layer deposition of IrSi on itself. The slab was cut from the crystal at rev-vdW-DF2's lattice (a = 5.556, b = 3.295, c = 6.265 Å), and is 7.4 Å thick, with its lowest 50% of atoms held and Si outermost. In rev-vdW-DF2 it had the lowest surface energy, by only 1 to 3%, of 38 endings of 9 low-index faces that aren't polar, each in its smallest cell, at chemical potentials midway between those of the film's equilibria with its two neighbouring solids. In rev-vdW-DF2's tests of this slab with Cl, CO and an adatom, a finer k-mesh than the energies' moved an energy of adsorption by up to 0.03 eV (1.6%), and more held layers by 0.07 eV (4.1%), where the percentages are of those energies' mean size.", "method": "Plane-wave PAW DFT in our DFT code. rev-vdW-DF2 made the structures and vibrations, from starts that learned potentials proposed, and r²SCAN+rVV10, optB88-vdW and RPBE are single points on those structures. optB88-vdW is close kin to rev-vdW-DF2, so their agreement shows little. RPBE has no dispersion, so it binds large fragments too weakly, to the slab and to each other. A star marks what is adsorbed. Energies are electronic, with no zero-point energy unless they say so. PET-MAD ran with D3 dispersion. The slab is Ir48Si48, with its lowest 48 atoms held, in a cell of 1.57 nm² by 30 Å, with a dipole correction. Its k-mesh is 2×2 shifted for structures and 2×2 shifted for energies, which are extrapolated from a Gaussian smearing of 0.2 eV. Each energy had a search for lower electronic states. rev-vdW-DF2's also tested for a magnet, and the other methods have spin only where it found one. In a bond or a structure the slab's atoms are marked (s) and the layer's (l), and z is from the slab's highest atom under the layer alone. Atoms count as bonded within 1.22 times the sum of their covalent radii plus 0.1 Å, and hollows of different stacking aren't told apart. Wavenumbers are with the slab held still, so by the reduced mass the stretch of a bond to one of its atoms is too low, by up to about half where that atom is much the lighter. The layer is held still too, so the stretch of a heavy atom's bond to one of its light atoms can be several times too low. The layer serves as the surface. Its atoms stay near their places in the lowest arrangement found in which all touch the slab, and none of the slab's moves by over about 1.8 Å. Each energy is taken against that layer alone. Whatever the equation names is added to the whole layer. Whether such a layer would form, or last at a process's temperature, isn't tested here. Each reactant and product is at its lowest found, in a cell of its own with the whole layer. But Si2Cl6* was sought by landing the free molecule, so a lower form may lie behind a barrier. A path may pass through such a form, and the values still count from the given one.", "the_layer_alone_in_rev-vdW-DF2": {"copies_by_their_bonds": {"Ir to 1 Si": 10, "Ir to 1 Ir and 2 Si": 6, "no bond to the slab": 4, "Ir to 1 Ir": 2, "Ir to 1 Ir and 1 Si": 2, "Ir to 2 Ir and 1 Si": 2, "Ir to 4 Ir and 2 Si": 2, "Ir to 4 Ir and 3 Si": 2}, "contacts_of_bonding_length_between_copies": {"Ir–Ir": 92}}, "search": "The learned potential PET-MAD began 18 scans and 40 guesses with the bonds half made, and refined the lowest. DFT tried 2 of its lowest paths, and a lower one may exist. Moves between sites are taken to be faster than the step.", "known_errors": ["Against 15 barriers of small molecules on Ru, Rh, Ir and NiAl, derived from measurements (three are those of functionals that match molecular beams, one of them RPBE), the mean absolute error was 0.41 eV (46% of the mean size) in rev-vdW-DF2, 0.50 (55%) in r²SCAN+rVV10, 0.35 (39%) in optB88-vdW and 0.16 (18%) in RPBE. On average rev-vdW-DF2 put the 7 from the gas 0.56 eV (77%) too low, the 5 splittings on the surface 0.29 eV (31%) too low and the 3 recombinations 0.28 eV (22%) too high. In rev-vdW-DF2, 29 differences between them of over 0.2 eV (0.87 on average) were 58% off, and 86% had the right sign. So rev-vdW-DF2 missed our pass mark (0.2 eV and 25%, with differences under 50% off and 85% right in sign). RPBE met it. Trends between faces are barely tested. No measured case had a halogen, a precursor or a large ligand, or was on Mo or a silicide.", "That check is of clean faces. Among spectators only two values were checked, water's binding among O on Ru and CO's barrier to burning among O on Rh (with 0.44 of a layer, against the measured 0.5), and the mean absolute error was 0.18 eV (20% of the mean size) in rev-vdW-DF2, 0.33 (37%) in r²SCAN+rVV10, 0.18 (21%) in optB88-vdW and 0.27 (30%) in RPBE. These are too few for a pass.", "A lower arrangement may exist. A fragment that is no step's reactant has seldom had such a start.", "Of 161 random states and tops on covered faces, a search twice as long from another seed found one lower by over 0.1 eV for 29 (18%), by 1.12 eV at most, and only a higher one for 25. It found one for 1 of the 2 that had none.", "In 14 random cases with no spin in the narrower cells, VASP's r²SCAN+rVV10 gave the saddles' heights over their two ends within 0.008 eV of this program's on average (1.0% of their mean size), and 0.04 eV at worst."], "outcome": "The top is a saddle that was converged on DFT's forces, with a negative curvature along its mode. DFT relaxations from its two sides gave the structures before and after it. Those could stop at 0.05 eV/Å, so either may be a shelf and no true minimum. It's the highest point of a path of several stages, not all of which DFT followed. The saddle's mode hardly changes the reacting Si–Si distance, so it's mainly another motion, such as a turn, a slide or an approach to the slab.", "top_above_the_reactants_eV": {"covered": {"rev-vdW-DF2": 0.66, "r²SCAN+rVV10": 0.69, "optB88-vdW": 0.63, "RPBE": 0.96, "range": "0.33 eV, 45% of their mean size (0.06 eV without RPBE)"}}, "top_above_the_free_molecule_eV": {"covered": {"rev-vdW-DF2": -0.2, "r²SCAN+rVV10": -0.44, "optB88-vdW": -0.28, "RPBE": 1.58, "range": "2.02 eV, 323% of their mean size (0.24 eV without RPBE)", "signs": "differ, but only by RPBE's"}}, "rates": {"about": "By transition-state theory, at kT/h over the highest in free energy of the top and the two sides, with no tunnelling, diffusion or count of equivalent paths. Where two fragments meet, a constant is per site, and is to be multiplied by both coverages. The adsorbate's atoms vibrate harmonically on a rigid slab, with imaginary modes and those under 50 cm⁻¹ raised to that, which understates the entropy of what is loosely bound. They leave out the layer's own vibrations and the entropy of its arrangements. The products apart have no energy here, so no rise to them is counted.", "°C": [200, 300, 400], "forward": {"rev-vdW-DF2_zero_point_change_to_the_top_eV": -0.02, "rev-vdW-DF2_prefactor_over_the_top_at_300_°C_per_s": "2.1e+12", "log10_rate_constant_per_s": {"rev-vdW-DF2": [5.5, 6.7, 7.6], "r²SCAN+rVV10": [5.2, 6.4, 7.3], "optB88-vdW": [5.9, 7.0, 7.8], "RPBE": [2.3, 4.1, 5.3], "range": [3.6, 2.9, 2.5], "range_without_RPBE": [0.7, 0.6, 0.5]}}, "from_the_gas": {"about": "Of an ideal gas that is trapped at every collision, and then either leaves or takes this step, on 15 sites a nm².", "collisions_per_site_and_s_at_10_Pa": [4900.0, 4500.0, 4100.0], "log10_chance_per_collision": {"rev-vdW-DF2": [-3.3, -3.5, -3.6], "r²SCAN+rVV10": [-0.8, -1.4, -1.8], "optB88-vdW": [-2.5, -2.8, -3.0], "RPBE": [-22.2, -19.1, -16.9], "range": [21.4, 17.7, 15.1], "range_without_RPBE": [2.5, 2.1, 1.8]}}}, "in_rev-vdW-DF2": {"apart": {"Si2Cl6*": "Cl to 1 Ir (×2)"}, "along_the_path": {"before": {"eV_against_the_top_on_the_structures_mesh": -0.58, "parting_Si2–Si5_Å": 2.35, "bonded": "Cl to 1 Ir"}, "top": {"eV_against_the_top_on_the_structures_mesh": 0.0, "parting_Si2–Si5_Å": 2.44, "bonded": "Si to 1 Ir; Cl to 1 Ir (×2)"}, "after": {"eV_against_the_top_on_the_structures_mesh": -1.71, "parting_Si2–Si5_Å": 3.11, "bonded": "Si to 2 Ir; Cl to 1 Ir (×3); Si to 1 Ir"}}, "at_the_top": {"bonds_to_the_slab_Å": {"Si2–Ir(l)": [2.97], "Cl3–Ir(l)": [2.77], "Cl4–Ir(l)": [2.39]}, "own_bonds_Å": {"Cl1–Si2": 2.11, "Si2–Cl3": 2.1, "Si2–Cl4": 2.16, "Si2–Si5": 2.44, "Si5–Cl6": 2.06, "Si5–Cl7": 2.06, "Si5–Cl8": 2.05}, "bader_charge_e": -0.05, "bader_charges_e": {"Cl1": -0.7, "Si2": 1.87, "Cl3": -0.66, "Cl4": -0.58, "Si5": 2.14, "Cl6": -0.71, "Cl7": -0.71, "Cl8": -0.7}, "work_function_eV": {"the_layer_alone": 5.57, "with_it": 5.39}, "wavenumbers_cm-1": "54i 24 29 34 50 54 68 77 90 99 120 147 166 173 190 215 251 276 394 430 471 503 541 553", "structure_Å": "Cl1 0.00 0.00 7.19; Si2 0.36 0.25 5.12; Cl3 -0.02 -1.74 4.56; Cl4 -1.37 1.51 4.87; Si5 2.72 0.80 5.42; Cl6 3.52 2.40 4.42; Cl7 3.75 -0.92 4.96; Cl8 3.09 1.22 7.39; Ir(l) 1.02 0.75 2.27; Ir(l) -1.21 -0.89 2.21; Ir(l) -1.48 1.78 2.50"}}, "notes": ["Si2Cl6* is bound differently on the clean face (no bond to the slab), so the two faces' values are of unlike states.", "Si2Cl6* is taken as it lands from the gas, with no full bond from its Si to the slab. A form with one may be much lower, and may be the one in which it lands on another face.", "The clean face's top is no saddle.", "In RPBE the reactant lies above the free molecule at this structure, so barriers and rates from that state mean little there."], "doubts": ["Some of these results are doubtful; see the notes after them."], "notes_on_the_results": {"doubts": ["Si2Cl6* moves distant atoms of the slab or the layer by up to 0.67 Å, so its energy may include a change of the face itself."]}, "run_times": ["a search for a fragment's layers with the learned potential PET-MAD (132 atoms): 4,849 s on 16 vCPUs (AMD EPYC).", "anneals by molecular dynamics, and relaxations with a learned potential, and not DFT (126 atoms): 136 s on one shared H100.", "relaxations with a learned potential, and not DFT (126 atoms): 2 s on one shared H100.", "rev-vdW-DF2 relaxation of a slab in our DFT code, 4 runs (126 atoms): 438 to 928 s each on 16 vCPUs (AMD EPYC, Intel Xeon).", "rev-vdW-DF2 single point on a slab in our DFT code, with a search for lower electronic states, 4 runs (126 to 134 atoms): 89 to 891 s each on 16 vCPUs (AMD EPYC, Intel Xeon).", "a search for a fragment's poses with the learned potential PET-MAD (134 atoms): 977 s on 16 vCPUs (Intel Xeon).", "a search for a step's saddles with the learned potential PET-MAD (134 atoms): 3,184 s on 16 vCPUs (Intel Xeon).", "rev-vdW-DF2 search for a saddle and its ends in our DFT code, with the learned potential PET-MAD choosing the steps, 2 runs (134 atoms): 10,895 to 19,399 s each on 16 vCPUs (Intel Xeon).", "r²SCAN+rVV10 single point on a slab in our DFT code, with a search for lower electronic states, 2 runs (126 to 134 atoms): 487 to 501 s each on 16 vCPUs (Intel Xeon).", "optB88-vdW single point on a slab in our DFT code, with a search for lower electronic states, 2 runs (126 to 134 atoms): 79 to 155 s each on 16 vCPUs (AMD EPYC, Intel Xeon).", "RPBE single point on a slab in our DFT code, with a search for lower electronic states, 2 runs (126 to 134 atoms): 46 to 104 s each on 16 vCPUs (AMD EPYC, Intel Xeon).", "rev-vdW-DF2 relaxation of a held top in our DFT code, with the learned potential PET-MAD choosing the steps (134 atoms): 733 s on 16 vCPUs (Intel Xeon).", "rev-vdW-DF2 force constants of an adsorbate by finite differences in our DFT code, 2 runs (134 atoms): 1,069 to 1,289 s each on 16 vCPUs (Intel Xeon)."]}